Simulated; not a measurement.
{"material": "amorphous Si₅₂Na₂₀P₁₆B₁₂ oxide", "nominal_atomic_percent": {"B": 4.41, "Na": 7.35, "O": 63.24, "P": 5.88, "Si": 19.12}, "how_its_cells_were_made": "The learned potential PET-MAD-S 1.6 cooled 6 melts of about 102 atoms (starting temperature 3800 to 4500 K) at 100 to 120 K/ps, with its pressure corrected to DFT's, to 45% of their starting temperature, and then to 300 K in a few ps. VASP, in r²SCAN+rVV10 without spin, then relaxed each glass's atoms and volume at 0 K. Springs kept the hot anions from pairing. So fast a quench leaves more disorder than a real glass has, and the composition may really crystallise or unmix.", "cell": "Number 2 of 6. One cell's values scatter about the glass's.", "atoms_in_the_cell": {"B": 4, "Na": 8, "O": 63, "P": 6, "Si": 19}, "structure": {"method": "A learned potential's quench, last relaxed in r²SCAN+rVV10 by our DFT code.", "cubic_cell_side_angstrom": 11.245, "positions_angstrom": {"B": [[0.16, 2.57, 9.86], [0.18, 5.93, 1.01], [5.64, 4.41, 4.5], [3.66, 5.5, 1.12]], "Na": [[2.32, 10.39, 2.04], [4.72, 0.4, 9.3], [4.34, 1.7, 3.02], [1.4, 5.06, 8.42], [7.1, 2.2, 11.1], [4.85, 2.81, 6.56], [6.6, 0.01, 2.95], [0.89, 10.57, 10.12]], "O": [[11.19, 2.72, 1.94], [4.17, 8.46, 8.38], [2.42, 5.71, 4.62], [5.86, 7.46, 3.18], [5.89, 9.6, 10.06], [1.06, 5.07, 1.62], [9.25, 1.48, 0.62], [0.45, 1.52, 10.73], [4.25, 10.46, 3.39], [7.85, 0.02, 6.09], [7.8, 6.64, 1.59], [0.74, 2.78, 8.66], [4.39, 3.56, 4.42], [1.73, 9.06, 7.79], [0.75, 0.16, 3.62], [8.17, 8.29, 10.33], [8.6, 2.4, 6.29], [3.27, 6.74, 0.7], [6.3, 4.5, 3.23], [2.87, 3.22, 7.5], [2.17, 7.11, 9.6], [0.47, 10.52, 6.01], [9.98, 0.72, 5.09], [3.73, 5.21, 2.43], [10.1, 5.62, 1.08], [6.73, 8.87, 7.71], [10.36, 9.61, 4.18], [2.05, 3.47, 3.43], [8.93, 8.55, 6.07], [10.93, 4.53, 3.83], [2.24, 9.17, 0.09], [4.98, 5.66, 4.88], [8.34, 3.06, 3.74], [9.09, 4.85, 5.61], [5.72, 10.21, 5.62], [4.11, 4.59, 0.16], [2.57, 6.64, 7.15], [1.47, 8.15, 5.34], [6.45, 2.06, 2.01], [0.63, 7.03, 0.37], [5.02, 2.49, 10.32], [6.57, 3.97, 5.56], [0.3, 5.85, 6.09], [2.65, 3.26, 10.0], [4.34, 8.2, 5.07], [10.53, 3.42, 10.52], [8.31, 6.87, 8.02], [6.74, 8.99, 1.25], [6.03, 1.31, 4.9], [2.59, 0.97, 8.81], [10.05, 6.96, 4.27], [10.41, 10.47, 0.44], [6.12, 7.01, 9.45], [3.33, 2.29, 1.01], [9.76, 0.63, 7.67], [6.8, 7.2, 5.71], [3.06, 10.27, 5.8], [8.24, 5.63, 10.43], [8.15, 8.53, 3.46], [7.95, 10.85, 11.12], [8.01, 4.03, 1.26], [5.8, 0.81, 7.38], [8.7, 10.96, 2.31]], "P": [[6.26, 0.38, 6.03], [2.35, 2.43, 8.65], [3.86, 3.05, 11.09], [11.07, 10.91, 4.63], [9.09, 0.94, 6.42], [9.18, 11.13, 0.93]], "Si": [[7.76, 6.89, 9.56], [5.51, 7.14, 4.72], [10.39, 5.52, 4.96], [3.24, 4.55, 3.8], [7.21, 9.41, 11.02], [0.69, 3.92, 2.72], [8.1, 3.59, 5.24], [5.68, 8.47, 8.87], [2.12, 7.62, 11.21], [10.63, 2.29, 0.52], [7.2, 3.33, 2.56], [2.69, 7.83, 8.27], [1.73, 9.51, 6.22], [7.69, 7.86, 6.87], [8.54, 5.47, 0.79], [1.73, 6.59, 5.74], [4.31, 9.82, 4.82], [7.16, 7.88, 2.36], [9.35, 8.39, 4.5]]}}, "density": {"method": "The volume that VASP's r²SCAN+rVV10 gave after the learned potential's quench.", "known_error": "It was 4% from the measured density (root mean square) in 45 oxide glasses and dense films.", "g_per_cm3": 2.28}, "thermal_conductivity": {"method": "Calculated by the harmonic theory of Allen and Feldman, in r²SCAN+rVV10 without spin, by our plane-wave PAW DFT code. That relaxed the cell's atoms again at its volume, to 0.003 eV/Å, and found its force constants by perturbation theory, at 500 eV and Γ. They were interpolated to 4×4×4 wavevectors, with the long-ranged forces of the Born charges. A mode's diffusivity sums its couplings to the others by the heat flux, and we gave that sum's delta function a Gaussian's standard deviation of 1.4 meV, which is four spacings of the lower half of the modes. The modes have Bose–Einstein statistics, and the structure is frozen at every temperature. Anharmonicity, the long free paths of sound waves, any electrons' heat and a film's interfaces are left out.", "known_error": "It usually reads low, and it failed its check on films. For about 55 bulk oxide glasses at room temperature, it gave a median 0.8 of the measured value, and 0.65 to 1.1 for eight in ten. About a quarter of those were measured as diffusivities, which we multiplied by our own heat capacities. For 19 oxide and nitride films the median was 0.8 too, but that range was 0.5 to 1.6, and it predicted the changes between one laboratory's films no better than assuming none. In–Zn and In–Ga–Zn oxides read 0.45 to 0.75, and no oxide of Hf or Zr could be checked. Other temperatures are nearly unchecked, and the cold values can be much lower still, as Si₃N₄'s was at 100 K.", "at_300_k_w_per_m_k": 0.652, "along_x_y_and_z_at_300_k_w_per_m_k": [0.731, 0.562, 0.663], "by_temperature_w_per_m_k": {"100 K": 0.339, "150 K": 0.459, "200 K": 0.544, "250 K": 0.606, "300 K": 0.652, "400 K": 0.717, "500 K": 0.759, "600 K": 0.786}}, "dielectric_response": {"method": "Perturbation theory in r²SCAN+rVV10 by our DFT code, on a shifted 2×2×2 mesh, with the ions' part from the harmonic modes at Γ. One soft mode can dominate that part in a cell.", "known_error": "These weren't themselves checked against measurements. In 356 oxide cells both constants were a median 2% above those of a method in VASP, whose static constant erred by about 25% against measured oxides. That one was 1.6 to 1.8 times too high for five of nine films with much La or Zr, and only 0.4 to 0.6 of the four highest measured constants, those of Nb₂O₅, SrTa₂O₆, LaLuO₃ and a bismuth borate.", "electronic_dielectric_constant": 2.17, "static_dielectric_constant": 4.85, "mean_born_charges_e": {"B": 2.15, "Na": 1.09, "O": -1.53, "P": 3.23, "Si": 3.14}}, "run_times": ["r²SCAN+rVV10 relaxation, perturbation theory with a field and Allen–Feldman sums in our DFT code (100 atoms): 495 s on 16 vCPUs (AMD EPYC)."]}